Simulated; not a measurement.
{"film": "amorphous InGaZnO₄ (cooled at 3 K/ps)", "defect": "one H in an oxygen vacancy", "method": "Plane-wave PAW DFT in VASP 6.6.1, with the potentials In_d, Ga_d_GW, Zn, O and H, at 450 eV, in a periodic amorphous cell of about 72 metal atoms, made self-consistent at the one k-point (¼, ¼, ¼). Each run begins with a rough one in PBEsol, which in a charged cell gives a BRMIX warning, as it starts from neutral atoms. Every run is a single point at a structure that r²SCAN relaxed in our DFT code, in a cell that a learned potential had quenched. A defect's structure is a minimum from a search about one site. It needn't be the lowest there, nor its charge the stable one. The cell has one defect for about 100 O, and a uniform background cancels any charge. Its O are matched to the perfect film's by the least movement, which also names any vacant site, and a distance from the defect is from the nearest of that site and its H. r²SCAN and LAK are meta-GGAs, and HSE06 is a screened hybrid. A shift is a core electron's binding energy, as XPS sees it, less its element's mean in the perfect cell. An initial-state shift has no hole, and is that of the depth of r²SCAN's 1s level, for the metals too. A shift with the hole comes from the cost in total energy of taking an electron from one atom's O 1s, In 3d, Ga 2p or Zn 2p shell and out of the cell, while the valence electrons relax, without spin, and the atoms and the other core electrons are held. That cost less the 1s level's depth is set against its mean over eight O, or two atoms of that metal, drawn at random from the perfect cell, and the difference is added to the initial-state shift. A defect's cell is aligned with the perfect one on the levels of the half of the atoms that lie furthest from the defect. The atoms described are any hydroxyl's O, the nearest metal to any H on metal and, where electrons are trapped, the nearby metal or pair of metals whose spheres gain most s electrons in r²SCAN. Beside an H, those must also match the metals that hold the electrons in our DFT code. If that leaves no O or no metal, the most changed one is added, which is that within 4 Å whose 1s level the defect moves most, up or down. In, Ga and Zn count as bonded to O within 2.65, 2.35 and 2.5 Å, and to H within 2.45, 2.2 and 2.25, and H to O within 1.3.", "film's_making": "The film is modelled by 8 cubic, periodic and stoichiometric cells of 168 atoms, with no surface and no hydrogen of their own. A learned potential cooled each from a melt, at 3 K/ps from 1,900 to 700 K, at no pressure. r²SCAN relaxed the cells to zero pressure, though a cube keeps a shear stress of about 1 GPa, and aged them: it put a vacancy (neutral, and +2) or a proton at each O, or a hydride beside each metal atom, relaxed, undid that and relaxed again, and kept any form that was over 0.04 eV lower with no O–O or metal–metal bond. A wider search can still find lower ones. A sputtered or ALD film isn't made so, and its structure may differ.", "known_errors": "An initial-state shift can have the wrong sign beside a defect: in our first 450 or so defects, r²SCAN's hole added 0.4 to 1.0 eV at a hydroxyl, and took 0.3 to 1.0 eV from a metal with trapped electrons, 0.2 ± 0.1 from a hydride's metal and 0.1 ± 0.2 from an O beside a vacancy. Beside a charged defect that was alone, with no free carriers, the shifts would be roughly 0.2 eV higher for each positive charge and lower for each negative one, which can be 100% of them, and that isn't added. The few drawn atoms leave the zero of the shifts with a hole unsure by about 0.04 eV, or 8% of a shift of 0.5 eV. In five defects' cells, a cutoff of 600 eV or four k-points moved r²SCAN's shifts by at most 0.01 eV, or 2% of their mean size. Between gases, such shifts were within about 5% of those of PySCF with all electrons, though each metal had only two or three gases. No larger cell was tried, and no second code has repeated a film.", "lab_check": "Against hydroxyls' measured O 1s shifts in eight crystalline hydroxides and oxyhydroxides, r²SCAN's were 14% (0.16 eV) off on average, mostly too small, which passes our bar of 25%. LAK's and HSE06's were 12% off. In amorphous InGaZnO₄, ZnGa₂O₄ and ZnAl₂O₄, seven separations of O 1s from a metal's line, less the same in that metal's own oxide, were 92% (0.23 eV) off in r²SCAN, which misses that bar, though the sources themselves scatter by 0.1 to 0.3 eV. The shifts of metal–metal bonds in GaSe and InSe had the right sign and were 33% too small, but are too few for a test. No shift at a vacancy or a hydride was checked.", "series": "XPS shifts: single H atoms in oxygen vacancies in amorphous InGaZnO₄ (cooled at 3 K/ps)", "cell": {"name": "cell 1, site 100, from a later search", "atoms_with_no_defect": "In24 Ga24 Zn24 O96", "side_Å": 12.86, "film's_density_g/cm³": 5.88}, "charge": "−1", "hydrogen_is": "H on metal", "metals_about_the_vacant_site_in_the_perfect_film": "Ga3", "atoms_within_4_Å_of_the_defect_or_described_below,_by_their_numbers_in_this_cell,_xyz_in_Å": "the vacant site: 0.42 -0.42 -0.46; H 167: 0.00 0.00 0.00; Ga 24: -1.12 1.08 0.04; Ga 46: 1.49 -1.67 -0.26; Ga 45: 1.40 -0.26 -2.14; O 138: -0.08 -2.79 -0.27; O 129: 2.16 -0.89 1.27; O 131: -2.25 0.33 -1.41; O 126: 0.71 2.16 1.44; Ga 47: 1.84 0.80 1.84; O 91: 0.51 1.31 -2.58; O 81: -1.92 1.21 1.68; O 137: 0.19 -1.32 -3.26; O 115: -0.90 2.83 -0.77; Zn 68: -1.38 -2.68 1.19; O 120: 2.44 -3.23 -0.42; In 12: -1.27 0.33 -3.43; In 6: -0.65 -3.16 -2.40; O 99: -1.30 -1.68 2.83; O 85: -3.03 -1.83 0.64; Zn 50: 1.02 3.45 0.02; O 124: 0.99 0.33 3.46; O 136: 3.02 0.24 -3.02; Zn 56: -3.33 -1.29 -1.17; In 16: -0.46 1.89 3.25; O 114: 2.49 2.77 -0.99", "about_this_form": ["Its H is bonded as at charge +1, and metals nearby trap the two further electrons. Except in Ga-rich films with no In, such forms nearly always lie over their site's form at +1 in HSE06, even with the Fermi level at the conduction edge."], "atoms": [{"line": "O 1s of atom 120", "is": "the most changed O within 4 Å", "neighbours_(and_how_many_O_each_metal_has)": "Ga at 1.81 Å (5 O), Ga at 1.83 Å (3 O), In at 2.17 Å (5 O)", "from_the_defect_Å": 3.46, "in_the_perfect_film": "Ga at 1.86 Å (4 O), Ga at 1.89 Å (5 O), Ga at 2.10 Å (5 O)", "moved_from_there_Å": 1.44, "initial-state_shift_in_r²SCAN_eV": -0.31, "of_which_the_change_from_the_perfect_film_eV": -0.52, "shift_with_the_hole_eV": {"r²SCAN": -0.16, "LAK": -0.17, "HSE06": -0.14}}, {"line": "Ga 2p of atom 24", "is": "the nearest metal to an H on metal", "neighbours": "O at 1.82, 1.95 and 1.98 Å; H at 1.56 Å; nearest metal Zn at 3.08 Å", "from_the_defect_Å": 1.56, "in_the_perfect_film": "O at 1.83, 1.92, 1.99, 1.99 and 2.21 Å; nearest metal Zn at 3.13 Å", "moved_from_there_Å": 0.33, "initial-state_shift_in_r²SCAN_eV": -0.17, "of_which_the_change_from_the_perfect_film_eV": -0.26, "shift_with_the_hole_eV": {"r²SCAN": -0.36, "LAK": -0.36, "HSE06": -0.37}}, {"line": "Ga 2p of atom 45", "is": "a metal with a share of the trapped electrons", "neighbours": "O at 1.86, 1.91 and 1.95 Å; nearest metal Ga at 2.35 Å", "from_the_defect_Å": 1.95, "in_the_perfect_film": "O at 1.89, 1.89, 1.90, 1.94 and 2.10 Å; nearest metal Ga at 2.78 Å", "moved_from_there_Å": 0.18, "s_electrons_gained_in_r²SCAN": 0.17, "initial-state_shift_in_r²SCAN_eV": 0.22, "of_which_the_change_from_the_perfect_film_eV": -0.1, "shift_with_the_hole_eV": {"r²SCAN": -0.15, "LAK": -0.19, "HSE06": -0.15}}, {"line": "Ga 2p of atom 46", "is": "a metal with a share of the trapped electrons", "neighbours": "O at 1.83, 1.84 and 1.93 Å; nearest metal Ga at 2.35 Å", "from_the_defect_Å": 1.66, "in_the_perfect_film": "O at 1.80, 1.81, 1.86 and 1.89 Å; nearest metal Ga at 2.78 Å", "moved_from_there_Å": 0.56, "s_electrons_gained_in_r²SCAN": 0.06, "initial-state_shift_in_r²SCAN_eV": -0.11, "of_which_the_change_from_the_perfect_film_eV": -0.17, "shift_with_the_hole_eV": {"r²SCAN": -0.46, "LAK": -0.54, "HSE06": -0.47}}], "other_atoms_within_4_Å": {"columns": "the atom (and its neighbours), its distance from the defect in Å, its initial-state shift in r²SCAN, and the change in that from the perfect film, in eV", "rows": ["O 138 (In2GaZn, was InGaZn) 2.43 0.23 0.05", "O 129 (Ga2Zn) 2.50 0.10 -0.14", "O 131 (InGaZn2) 2.68 0.17 0.01", "O 126 (InGaZn, was InGa2Zn) 2.69 -0.41 -0.34", "Ga 47 (4 O) 2.73 -0.23 -0.19", "O 91 (In2Ga2) 2.73 -0.24 0.23", "O 81 (In2Ga) 2.82 -0.85 0.01", "O 137 (In3Ga) 2.95 0.65 -0.22", "O 115 (InGa2Zn) 3.07 0.28 -0.11", "Zn 68 (4 O) 3.24 -0.59 0.00", "In 12 (6 O) 3.49 -0.21 0.05", "In 6 (5 O, was 4 O) 3.52 0.39 -0.28", "O 99 (InZn2) 3.54 -0.95 -0.02", "O 85 (GaZn2) 3.60 -0.38 -0.11", "Zn 50 (4 O) 3.60 0.03 -0.31", "O 124 (InGaZn2) 3.61 0.04 -0.22", "O 136 (In2Ga2) 3.71 0.70 -0.02", "Zn 56 (4 O) 3.76 -0.18 0.00", "In 16 (6 O) 3.79 -0.60 -0.20", "O 114 (In2Zn) 3.84 -0.14 0.09"]}, "initial-state_shifts_in_r²SCAN_of_the_cell's_95_O": {"mean_change_from_the_perfect_film_of_the_14_within_4_Å_eV": -0.09, "greatest_eV": {"here": 0.86, "at_the_same_sites_in_the_perfect_film": 0.87}, "number_over_+0.8_eV": {"here": 1, "at_the_same_sites_in_the_perfect_film": 1}}, "rough_addition_to_the_shifts_beside_the_defect_if_it_were_alone,_with_no_background_or_free_carriers,_as_a_point_charge_in_the_film's_calculated_static_permittivity_eV": -0.2, "mean_seconds_for_one_hole_on_16_vCPUs,_with_the_last_two_starting_from_r²SCAN's_orbitals": {"the start in PBEsol": 288, "r²SCAN": 500, "LAK": 540, "HSE06": 3168}, "run_times": ["r²SCAN ground state, with core levels and field gradients, in VASP, 2 runs (168 atoms): 454 to 471 s each on 16 vCPUs (AMD EPYC, Intel Xeon).", "single points with a core hole in r²SCAN, then LAK, then HSE06, in VASP, 4 runs (168 atoms): 2,930 to 5,642 s each on 16 vCPUs (AMD EPYC, Intel Xeon).", "LAK ground state, with core levels and field gradients, in VASP (168 atoms): 887 s on 16 vCPUs (AMD EPYC).", "HSE06 ground state, with core levels and field gradients, in VASP (168 atoms): 3,990 s on 16 vCPUs (AMD EPYC)."]}